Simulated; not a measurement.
{"formula": "BaRh2B2", "space_group": "I4/mmm", "property": "barrier to an atom's migration", "of": {"atom": "B", "mechanism": "interstitial", "path": "the easiest"}, "method": {"name": "r²SCAN in a supercell, on paths from nudged elastic bands in the learned potential PET-MAD", "program": "The DFT code, with UPET 0.3.1 and ASE 3.30 for the paths", "known_error": ""}, "notes": ["The barrier is the least energy, above the lowest form of one isolated interstitial, at which the hops that were found join into an endless path. The energy to make the interstitial, its binding to other defects, and zero-point motion are left out.", "The supercell has 45 atoms and repeats every 10.1 Å, with the crystal's lattice held. The interstitial is neutral, since the crystal is a metal.", "The potential's own figures, the hops' lengths and the size corrections come from structures that the learned potential PET-MAD relaxed and DFT didn't. The potential was trained on r²SCAN.", "Each energy has its own size correction, for the strain between the defect and its periodic copies, which the potential finds in a cell of 270 atoms.", "The search follows a limited number of forms and hops, and can miss a lower path.", "Fixed settings of the search for hops, unless a run says otherwise: BFGS relaxes the defect's forms to 0.015 eV/Å or for 150 steps, whichever comes first. Each hop is first relaxed halfway along, in up to 5 of the roomiest ways past the atoms in between. Only hops that may bear on a barrier, and a few more, get a band, by one of those ways. Another way gets one only if its middle lies below that band's top, so a lower way can be missed. A band starts with 5 to 9 images between its ends, and has springs of 1 eV/Å² and the improved tangent. FIRE moves it to 0.3 eV/Å or for 25 steps, and then, with its top image climbing and looser limits for the others, to 0.04 eV/Å or for 80 steps. A band that passes a resting place is split there. A top image that hasn't settled is then moved on its own, by BFGS. A hop is given up if its ends relax to other places, if over 0.12 eV/Å is left on its top image, or if an atom jumps over 2.2 Å between images. In a larger cell BFGS relaxes each form and saddle to 0.01 eV/Å or for 110 steps, with a saddle kept from moving along its unstable mode, or along its band if none is found. It counts as lost there if its fastest atom's distance to one of its 4 nearest neighbours changes by over 0.3 Å. Any band still running 120 minutes into the search is stopped, and so is any relaxation at 180 minutes.", "Fixed settings of the denser bands in PET-MAD: up to 12 hops that still have no saddle, and may decide the easiest path or the barrier that was asked for, get such bands from two starts, and keep the lower. Those have 7 to 35 images between their ends, whatever number the run has set, and springs of 5 eV/Å². FIRE moves them whole for up to 250 steps, and only then do their top images climb, by BFGS. They are given up 220 minutes into the search, and in this potential the search's other two limits on time are 180 minutes longer than usual.", "Fixed settings of DFT's correction of a hop: it takes up to 10 quasi-Newton steps, which start from the potential's force constants and move no atom over 0.2 Å. They end once the next is predicted to change the energy by under 0.02 eV, or 0.06 after the last that is allowed, and that change is added. A saddle whose first forces reach 0.15 eV/Å (rms) is also tested by a step off it, if any step is left."], "caution": "The crystal's structure or ground state is in some doubt; see the notes after the results.", "values": {"barrier_eV": 1.95, "path_crosses_the_crystal": "in the ab plane", "hops_calculated_in_DFT": [{"between": "two like interstitial sites", "length_Å": 3.91, "direction": "along a", "saddle_above_the_lowest_form_eV": 1.95}], "neighbours_of_the_moving_atom": {"at_the_limiting_saddle": "1 B at 1.69 Å and 1 Rh at 1.94 Å", "nearest_other_atom_there": "B at 2.34 Å", "nearest_B_there_had_they_not_moved": "1.71 Å"}, "size_correction_in_the_barrier_eV": -0.02, "by_the_learned_potential_alone": {"barrier_eV": 2.4, "energies_along_the_limiting_hop_without_size_correction_eV": [0.0, 1.0, 1.57, 1.85, 2.41, 2.2, 2.42, 1.79, 1.58, 0.94, 0.0], "limiting_hop_bows_by_Å": 1.5}}, "structure": {"cell": {"a": 3.909, "c": 11.441}, "sites": [["Ba", "2a", 0, 0, 0], ["Rh", "4d", 0, 0.5, 0.25], ["B", "4e", 0, 0, 0.3172]], "relaxed_in": "r²SCAN", "starting_structure": "a measured one from the Crystallography Open Database"}, "ground_state": {"method": "r²SCAN", "program": "dft", "energy_above_hull_meV_per_atom": 0, "magnetic_order": "none"}, "notes_on_the_results": {"notes": ["As the potential relaxes it, without DFT, the interstitial is at (0.00, 0.00, 0.50), with 2 B at 1.65 Å.", "In the potential, and before any correction for the cell's size, the limiting hop has a resting place on the way, 0.22 eV below the saddle.", "On the potential's interstitial and saddle, r²SCAN found forces of 0.14 eV/Å (rms). Relaxing them in r²SCAN moved atoms by up to 0.11 Å. That took 1 step for the interstitial and 2 steps for the saddle.", "Of 6 candidate hops, the potential has a finished band for 3. The search dropped 1 of the 6 beforehand, for lying over about 5 eV halfway or for sliding to another resting place. With no correction for the cell's size, it has the limiting hop's top at 2.42 eV. The lowest hops that this calculation left to the potential are one in which 2 atoms move together, by 4.56 and 2.10 Å, with its top at 2.77 eV; one of 5.53 Å along ⟨110⟩, at 2.79 eV by a path that bows 2.3 Å. Those with no finished band include one in which 2 atoms move, by 4.43 and 4.43 Å, whose roughly relaxed middle lies at 4.59 eV.", "Joining hops into one network in all three directions takes 2.52 eV, by a calculation that rests partly on structures which only the potential relaxed.", "In the supercell the potential has 2.42 eV for the saddle that limits its own easiest path, and on the same structures, with no atom moved, a second potential, PET-OMat, has 2.15 eV.", "The remaining notes are on the crystal's structure and ground state.", "Learned potentials relaxed some other structures of this formula and put them higher, and DFT didn't calculate them, so one may still be lower."]}, "run_times": {"this_property": ["The learned potential PET-MAD, relaxations and nudged elastic bands for an interstitial's hops, then single points of the smaller cell in PET-OMat (46 atoms, at least 3 paths, minima and saddles relaxed again with 271 atoms): 34 min on 16 vCPUs (Intel Xeon).", "The learned potential PET-MAD, finite-difference Hessian to precondition DFT's steps, 2 runs (46 atoms): 33 to 38 s each on 4 vCPUs (AMD EPYC).", "r²SCAN single point, 6 runs (46 atoms, 4×4×4 k-mesh): 18 to 64 s each on 16 vCPUs (AMD EPYC), summing to 4.5 min.", "Together these used 10 vCPU-hours."]}}